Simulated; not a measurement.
{"formula": "CaInAlF6", "space_group": "P312", "property": "Raman spectrum", "method": {"name": "harmonic modes at Γ, from force constants, Born charges and Raman tensors by perturbation theory in r²SCAN, with Placzek's formula for a powder's areas at 532 nm and 300 K, off resonance", "program": "The DFT code, with our own scripts for the modes, their symmetries and their areas", "known_error": "In our tests on 40 insulators, half of 110 measured Raman lines were met within 1.4%, and nine in ten within 7%; the line of largest area was the one that is measured strongest in 8 of 10 crystals (whose spectra we took from memory), and no efficiency was set against a measured one."}, "notes": ["Strongest means of largest area. Widths aren't calculated, and a narrow line may stand taller.", "Only a few kinds of bond are examined in naming a mode's motion, so it may also stretch others.", "Stability away from Γ wasn't calculated.", "The remaining notes are on the crystal's structure and ground state.", "The gap of a halide in r²SCAN is typically 25 to 35% too narrow, by our tests."], "structure": {"cell": {"a": 5.573, "c": 5.645}, "sites": [["Ca", "1a", 0, 0, 0], ["In", "1d", "1/3", "2/3", 0.5], ["Al", "1e", "2/3", "1/3", 0], ["F", "6l", 0.3904, 0.0725, 0.8172]], "relaxed_in": "r²SCAN", "starting_structure": "a calculated one from the Alexandria database"}, "values": {"lines_allowed_by_symmetry": 11, "strongest_line_cm-1": 521, "strongest_line_percent_of_area": 42, "strongest_line_efficiency_1e-9_per_cm_per_sr": 14, "total_efficiency_1e-9_per_cm_per_sr": 34, "lines": [{"frequency_cm-1": 56, "symmetry": "E", "area_percent_of_strongest": "<1", "kinetic_energy_and_motion": "In 61%, F 27%"}, {"frequency_cm-1": 121, "symmetry": "E", "area_percent_of_strongest": 17, "kinetic_energy_and_motion": "F 97%; turns AlF₆ groups"}, {"frequency_cm-1": 218, "symmetry": "A1", "area_percent_of_strongest": 25, "kinetic_energy_and_motion": "F 100%; bends AlF₆ groups"}, {"frequency_cm-1": 242, "symmetry": "E", "area_percent_of_strongest": 2, "kinetic_energy_and_motion": "F 89%; bends AlF₆ groups"}, {"frequency_cm-1": 273, "symmetry": "E", "area_percent_of_strongest": 7, "kinetic_energy_and_motion": "F 62%, Ca 37%"}, {"frequency_cm-1": 350, "symmetry": "E", "area_percent_of_strongest": 16, "kinetic_energy_and_motion": "F 99%; stretches Al–F antisymmetrically"}, {"frequency_cm-1": 358, "symmetry": "E", "area_percent_of_strongest": 7, "kinetic_energy_and_motion": "F 69%, Ca 23%; bends AlF₆ groups"}, {"frequency_cm-1": 402, "symmetry": "A1", "area_percent_of_strongest": 35, "kinetic_energy_and_motion": "F 100%; bends AlF₆ groups"}, {"frequency_cm-1": 406, "symmetry": "E", "area_percent_of_strongest": 10, "kinetic_energy_and_motion": "F 83%; bends AlF₆ groups"}, {"frequency_cm-1": 521, "symmetry": "A1", "area_percent_of_strongest": 100, "kinetic_energy_and_motion": "F 100%; stretches Al–F symmetrically"}, {"frequency_cm-1": 560, "symmetry": "E", "area_percent_of_strongest": 18, "kinetic_energy_and_motion": "Al 65%, F 34%; stretches Al–F antisymmetrically"}], "optical_modes_by_where_symmetry_allows_them": {"Raman": "3A1", "infrared": "5A2", "Raman and infrared": "8E"}, "mean_electronic_permittivity": 2.31}, "ground_state": {"method": "r²SCAN", "program": "dft", "energy_above_hull_meV_per_atom": 85, "magnetic_order": "none"}, "notes_on_the_results": {"notes": ["In the vibration at 521 cm⁻¹, with the largest move of an atom taken as 0.1 Å, the first-order changes of length include +0.10 Å for Al–F (1.82 Å long) and −0.02 Å for Ca–F (2.25 Å long).", "Polar modes are given at their transverse frequencies, with only the Raman area that is scattered within about 15 cm⁻¹ of those. Their longitudinal and oblique waves scatter at other frequencies, up to 635 cm⁻¹, and are left out of the lines, the total and the shares."]}, "run_times": {"this_property": ["r²SCAN DFPT Γ-point phonons, permittivity and Born charges with their ground state (9 atoms, 4×4×4 k-mesh, further k-points of its own for the field's response): 11 s on 16 vCPUs (AMD EPYC).", "r²SCAN DFPT Raman tensors and χ⁽²⁾ with their ground state (9 atoms, 3×3×3 k-mesh, 4×4×4 k-mesh for the density and further k-points of its own for the field's response): 17 s on 16 vCPUs (AMD EPYC).", "Together these used 7.5 vCPU-minutes."]}}